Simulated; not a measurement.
{"formula": "Ca2CuN", "space_group": "Cmcm", "property": "relaxed structure and formation energy", "method": {"name": "r²SCAN", "program": "dft", "known_error": "On compounds other than oxides and halides in our tests, it missed measured formation enthalpies by 0.06 eV per atom and volumes by 1.6% on average. Its competing phases and elements may have used any of our builds. Put on one zero, their energies agreed within 0.13 meV per atom in nine of ten, but about one magnetic run in fifty ended in another state."}, "notes": ["A learned potential took the relaxation's first steps, and DFT finished it. No distortion of lower symmetry was looked for, except any that an order of spins or orbitals brings, so the crystal may be unstable against one.", "The hull is built from a list of measured and predicted phases of these elements, in the same method. Most of those were relaxed by a learned potential and then loosely by DFT, which in a few left the potential's cell as it was.", "In our tests the cohesive energies of 22 transition metals missed by 0.4 eV per atom on average, and a compound carries its elements' errors in proportion.", "The states at the Fermi level are averaged over about 0.1 eV.", "A label such as Ca1 counts that element's sites, in the structure's order.", "The formation energy is relative to fcc Ca, fcc Cu and N₂ molecules.", "Our list of phases has no other structure of this formula, so none was compared."], "caution": "Some of these results are doubtful; see the notes after them.", "structure": {"cell": {"a": 3.561, "b": 18.052, "c": 4.752}, "sites": [["Ca", "4c", 0, 0.1026, 0.25], ["Ca", "4c", 0, 0.2837, 0.25], ["Cu", "4c", 0, 0.4724, 0.25], ["N", "4c", 0, 0.6912, 0.25]], "relaxed_in": "r²SCAN", "before_relaxation": {"source": "a calculated one from the Alexandria database", "space_group": "Cmcm", "cell": {"a": 3.583, "b": 18.069, "c": 4.79}, "sites": [["Ca", "4c", 0, 0.1024, 0.25], ["Ca", "4c", 0, 0.2843, 0.25], ["Cu", "4c", 0, 0.4702, 0.25], ["N", "4c", 0, 0.6913, 0.25]]}}, "values": {"formation_energy_eV_per_atom": -0.559, "energy_above_hull_meV_per_atom": 117, "cohesive_energy_eV_per_atom": 3.77, "band_gap_eV": 0.0, "states_at_fermi_level_per_eV_per_atom": 0.12, "unenhanced_sommerfeld_coefficient_mJ_per_K2_per_mol_of_atoms": 0.28, "density_g_per_cm3": 3.43, "volume_Å3_per_atom": 19.09, "magnetic_order": "none", "dimensions_of_bonding": 3, "is_polar": false, "nearest_neighbours_Å": {"Ca–N": 2.39, "Cu–Cu": 2.58}, "neighbours": {"Ca1": "2 N at 2.39 Å (96° apart), 6 Cu (2 at 2.95 and 4 at 3.26 Å) and 1 Ca at 3.27 Å", "Ca2": "4 N (2 at 2.42 and 2 at 2.44 Å) [CaN₄, with angles of 94, 97 and 158°]", "Cu": "2 Cu at 2.58 Å (135° apart) and 6 Ca (2 at 2.95 and 4 at 3.26 Å)", "N": "6 Ca (2 at 2.39, 2 at 2.42 and 2 at 2.44 Å) [NCa₆ octahedron, angles 83 to 97°]"}, "shortest_distances_of_other_pairs_Å": {"Ca–Ca": 3.21}, "lowest_mixture_of_other_formulas": [{"formula": "Ca2N", "space_group": "R-3m", "share_of_atoms": 0.45, "formation_energy_eV_per_atom": -0.897, "structure_is_from": "the Materials Project"}, {"formula": "CaCu5", "space_group": "P6/mmm", "share_of_atoms": 0.3, "formation_energy_eV_per_atom": -0.115, "structure_is_from": "the Materials Project"}, {"formula": "Ca3N2", "space_group": "Ia-3", "share_of_atoms": 0.25, "formation_energy_eV_per_atom": -0.953, "structure_is_from": "the Materials Project"}], "energy_above_that_mixture_meV_per_atom": 117}, "notes_on_the_results": {"notes": ["Through its 2 N, Ca1 shares an edge with 1 Ca, and corners with 8 Ca (Ca–N–Ca 96 to 179°). Through its 4 N, Ca2 shares edges with 5 Ca, and corners with 10 Ca (Ca–N–Ca 94 to 179°). That count leaves out Cu.", "The relaxed crystal is itself among the listed phases, one built by analogy with a form of Ca₂AuN.", "No moments survive from a start with parallel spins.", "It has no gap, as the valence and conduction bands overlap, by at least 0.32 eV.", "Its bands, in r²SCAN, touch or overlap only slightly, and that functional can close a real gap."]}, "run_times": {"relaxation_and_ground_state": ["The learned potential PET-MAD, first guess at the structure, which DFT may not use (8 atoms): 13 s on 4 vCPUs (AMD EPYC).", "r²SCAN single point, 4 runs (8 atoms): from 11 s (200 k-points, light settings) to 26 s (560 k-points) on 4 vCPUs, summing to 68 s.", "r²SCAN relaxation (8 atoms, 120 k-points, 6 steps): 20 s on 4 vCPUs (AMD EPYC).", "r²SCAN relaxation, 2 runs (8 atoms, 4 steps): 9 s (336 k-points) and 13 s (560 k-points) on 16 vCPUs (AMD EPYC).", "r²SCAN single point with band energies, 2 runs (8 atoms, 336 k-points): 10 s (bands at 268 k-points) and 14 s (bands at 762 k-points) on 16 vCPUs (AMD EPYC).", "r²SCAN single point with band energies, 2 runs (8 atoms, 336 k-points): 18 s (bands at 49 k-points) and 18 s (bands at 45 k-points) on 4 vCPUs (AMD EPYC).", "Together these used 21 vCPU-minutes."]}}